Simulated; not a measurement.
{"title": "First ligand exchange, on hydroxylated anatase TiO₂(001), with 4.7 terminal OH per nm²: Ti(C₅Me₅)(OMe)₃ binds at O–H and loses C₅Me₅ as C₅Me₅H", "sort": "first ligand exchange", "process": "Steps of this sort occur in a precursor's half-cycle of atomic layer deposition. These molecules and this surface are one of many combinations that were calculated for comparison, and need not be a working process.", "equation": "O–H* + Ti(C₅Me₅)(OMe)₃ → O–Ti(OMe)₃* + C₅Me₅H", "notation": "A star marks what is bound to the surface. C₅Me₅ is pentamethylcyclopentadienyl and OMe is methoxo.", "surface": "hydroxylated anatase TiO₂(001), with 4.7 terminal OH per nm²", "molecules": ["Ti(C₅Me₅)(OMe)₃, trimethoxo(pentamethylcyclopentadienyl)titanium", "C₅Me₅H, pentamethylcyclopentadiene"], "series": [{"series": "on several surfaces: Ti(C₅Me₅)(OMe)₃ binds at X–H and loses C₅Me₅ as C₅Me₅H", "what_changes": "the surface", "here": "hydroxylated anatase TiO₂(001), with 4.7 terminal OH per nm²"}, {"series": "on hydroxylated anatase TiO₂(001), with 4.7 terminal OH per nm²: Ti(C₅Me₅)(OMe)₃ binds at O–H and loses L as HL", "what_changes": "which ligand L reacts", "here": "C₅Me₅"}], "method": {"slab": "The slab was cut from the bulk crystal, with 4 trilayers, of which the lowest 2 are held. Split water has opened every third row of its Ti–O–Ti bridges, at places that were sought with the learned potential PET-MAD and ranked in r²SCAN+rVV10. Its back has the same ending, which is held too. The cell has r²SCAN+rVV10's own lattice constants. The spacing of the opened rows is this cell's, and the slab leaves out the real clean face's reconstruction. One OH in six gives no hydrogen bond. For this record DFT relaxed all but the 63 held atoms of the slab's 126 (Ti₃₆H₁₂O₇₈), in a periodic cell of 11.33 by 11.33 Å at 90° (1.28 nm²) that is 32.5 Å high.", "dft": "Plane-wave PAW DFT in our DFT code, with a cutoff of 540 eV (around which the plane waves fade out), a 2×2 mesh of k-points shifted from Γ by 0.5 and 0.5 of a step, Gaussian smearing of 0.01 eV and a dipole correction. Each gas is one molecule in a box, at the same cutoff. Structures were converged on r²SCAN+rVV10's own forces, to 0.03 eV/Å unless a doubt says otherwise, by our optimiser, in which a learned potential only chooses the next point. Each energy is then a single point with a search for lower electronic states, magnetic ones included. The values in HSE06-D3(BJ), rev-vdW-DF2, RPBE and ωB97M-V are such single points on r²SCAN+rVV10's structures, and not those methods' own minima or saddles. RPBE has no dispersion term, so can put a state that dispersion binds, as it does a large adsorbed molecule, far too high.", "search": "Paths were searched with the potential PET-MAD (PET-MAD-S 1.6, learned from r²SCAN without spin), with D3(BJ) added. From 26 choices of reacting atoms it relaxed 219 poses with the bonds half made, tried to climb from 38 of them to saddles, and drove the bonds from 20 other starts, and found 33 paths, repeats included. The choices were of these sorts: at an OH bonded to one Ti, with that group's own hydrogen; at an OH bonded to one Ti, with the proton of a neighbour, an OH bonded to one Ti; at an OH bonded to one Ti, with that group's own hydrogen, from a start that also touches an OH bonded to one Ti; at an OH bonded to one Ti, with that group's own hydrogen, from a start that also touches an O atom bonded to three Ti. A second learned potential made 188 further searches for saddles and relaxed 200 poses of the adsorbed gas. The path that is given began as the second potential's proposal. 6 of the lowest paths were then tried in DFT. The record gives one that runs downhill from the gas if there is one, and otherwise the lowest, preferring those without side reactions. Each saddle has a negative curvature in DFT, and was followed down on both sides. A lower path, or another reaction altogether, may exist. Any barrier between the gas and the path's start wasn't searched for in DFT.", "zero_point_terms": "They are harmonic, from the vibrations of 14 atoms at and around the reacting bonds, with all the others held. Each is for r²SCAN+rVV10's own states, and needn't suit a method whose value is between others. None is given for a value whose free molecule isn't wholly among those atoms.", "warnings": "The optimiser's points go through the program's interface for dynamics, which can warn of a trajectory's energy whenever the search jumps to an unrelated structure. A real change of electronic state at a given structure shows against its single point, and is then listed as a doubt."}, "known_errors": ["This sort of step missed our check against measurements. Against 4 measured apparent activation energies, of silanes with silica's OH and of water with Al–CH₃, with zero-point terms added, r²SCAN+rVV10 was off by 0.27 eV on average (31% of their mean size), and too low in 2. On the same structures the error was 0.26 eV (30%) in HSE06-D3(BJ), 0.28 eV (33%) in rev-vdW-DF2, 0.48 eV (56%) in RPBE. Of 5 differences over 0.3 eV between those cases, r²SCAN+rVV10 had the right sign in 3, and was off by 0.45 eV (55%) on average. One reference was measured in supercritical CO₂, and one is our slope through two measured rates. No barrier of a metal precursor, or on a nitride, was checked. As a rough test of energies, one molecule's ligand exchanges in r²SCAN+rVV10 released this share of a whole cycle's measured heat, which includes the film's condensation: 72% for Al₂O₃.", "In 97 random steps of this kind, searched with one potential, a second search with twice the tries found a path more than 0.1 eV lower, or one with no barrier, in 16, where barriers averaged 0.9 eV. Three slower ones hadn't ended, and neither search can find a mechanism that wasn't among its routes.", "On our structures, mostly of non-metals, VASP's single points repeated 133 of r²SCAN+rVV10's barriers to 0.008 eV on average (1% of their mean size), and 159 reaction energies to 0.012 eV (1%). A finer k-mesh moved such values by under 0.01 eV on average (under 1%), and by 0.17 eV at most.", "Energies are electronic ones, extrapolated to no smearing, with no zero-point, thermal or entropy terms and no spin–orbit coupling. They hold for this slab and coverage, and the slab's size wasn't varied for this case."], "doubts": ["Some of these results are doubtful; see the notes after them."], "reacting_bonds": {"site_and_mechanism": "at an OH bonded to one Ti, with that group's own hydrogen", "bonds_to_form": ["H126–C129", "Ti127–O123"], "bonds_to_break": ["O123–H126"], "bonds_free_to_break_or_stay": ["Ti127–C129", "Ti127–C130", "Ti127–C132", "Ti127–C134", "Ti127–C136"]}, "outcome": "One saddle was found on the path.", "values": [{"quantity": "barrier", "definition": "The energy of the saddle less that of the path's start.", "eV": {"r²SCAN+rVV10": 1.39, "HSE06-D3(BJ)": 1.63, "rev-vdW-DF2": 1.4, "RPBE": 1.98, "ωB97M-V": 1.66}, "agreement": "The slab's 4 methods with dispersion span 0.27 eV, or 19% of r²SCAN+rVV10's value.", "zero_point_term_to_add_eV": {"r²SCAN+rVV10": -0.11}}, {"quantity": "saddle's energy from the gas", "definition": "The energy of the saddle less that of the reactants apart. It's negative where the saddle lies below the gas's level.", "eV": {"r²SCAN+rVV10": 0.0, "HSE06-D3(BJ)": 0.13, "rev-vdW-DF2": 0.19, "RPBE": 2.07, "ωB97M-V": 0.32}, "agreement": "The slab's 4 methods with dispersion span 0.32 eV."}, {"quantity": "reverse barrier", "definition": "The energy of the saddle less that of the path's end.", "eV": {"r²SCAN+rVV10": 0.63, "HSE06-D3(BJ)": 0.71, "rev-vdW-DF2": 0.57, "RPBE": 0.48, "ωB97M-V": 0.86}, "agreement": "The slab's 4 methods with dispersion span 0.29 eV, or 46% of r²SCAN+rVV10's value.", "zero_point_term_to_add_eV": {"r²SCAN+rVV10": -0.14}}, {"quantity": "largest rise", "definition": "Each method's own largest rise from one state to a later one, between the reactants and the products, among the states that it calculated. In r²SCAN+rVV10 it's from the path's start to the saddle.", "eV": {"r²SCAN+rVV10": 1.39, "HSE06-D3(BJ)": 1.63, "rev-vdW-DF2": 1.4, "RPBE": 2.07, "ωB97M-V": 1.66}, "agreement": "The slab's 4 methods with dispersion span 0.27 eV, or 19% of r²SCAN+rVV10's value.", "zero_point_term_to_add_eV": {"r²SCAN+rVV10": -0.11}}, {"quantity": "adsorption energy", "definition": "The energy of the path's start less that of the reactants apart. It's negative where the gas binds, before it reacts. Only places near the reacting sites were searched.", "eV": {"r²SCAN+rVV10": -1.39, "HSE06-D3(BJ)": -1.5, "rev-vdW-DF2": -1.21, "RPBE": 0.09, "ωB97M-V": -1.35}, "agreement": "The slab's 4 methods with dispersion agree on the sign, and span 0.29 eV, or 21% of r²SCAN+rVV10's value. RPBE, without dispersion, has the opposite sign to r²SCAN+rVV10."}, {"quantity": "reaction energy", "definition": "The energy of the products apart less that of the reactants apart. It's negative where the step releases energy. The surface after was relaxed from this path's end, and may not be in its lowest form.", "eV": {"r²SCAN+rVV10": -0.59, "HSE06-D3(BJ)": -0.81, "rev-vdW-DF2": -0.57, "RPBE": -0.58, "ωB97M-V": -0.61}, "agreement": "The slab's 4 methods with dispersion agree on the sign, and span 0.24 eV, or 41% of r²SCAN+rVV10's value. RPBE, without dispersion, has the same sign as r²SCAN+rVV10."}, {"quantity": "reaction energy to the lowest product found", "definition": "The same equation's energy, to the lowest product of a separate search over sites and conformers, which a learned potential proposed and DFT relaxed. No path to that product was calculated. This case's series take this value. Its route or site, before it relaxed: at an OH bonded to one Ti, with that group's own hydrogen, from a start that also touches an OH bonded to one Ti. In it O116 is bonded to Ti127, Ti105 and Ti106; O123 is bonded to H126, Ti106 and Ti127; Ti127 is bonded to O159, O164, O116, O154 and O123. It's the lower of the two in r²SCAN+rVV10, but in RPBE the product of the plain reaction energy lies lower.", "eV": {"r²SCAN+rVV10": -1.36, "HSE06-D3(BJ)": -1.39, "rev-vdW-DF2": -1.12, "RPBE": -0.43, "ωB97M-V": -1.35}, "agreement": "The slab's 4 methods with dispersion agree on the sign, and span 0.27 eV, or 20% of r²SCAN+rVV10's value. RPBE, without dispersion, has the same sign as r²SCAN+rVV10."}, {"quantity": "reaction energy before anything leaves", "definition": "The energy of the path's end less that of the reactants apart.", "eV": {"r²SCAN+rVV10": -0.63, "HSE06-D3(BJ)": -0.58, "rev-vdW-DF2": -0.38, "RPBE": 1.59, "ωB97M-V": -0.54}, "agreement": "The slab's 4 methods with dispersion agree on the sign, and span 0.25 eV, or 40% of r²SCAN+rVV10's value. RPBE, without dispersion, has the opposite sign to r²SCAN+rVV10."}, {"quantity": "desorption energy of what leaves", "definition": "The energy of the products apart less that of the path's end. It includes the surface's relaxation afterwards, and no barrier to it was searched for.", "eV": {"r²SCAN+rVV10": 0.04, "HSE06-D3(BJ)": -0.23, "rev-vdW-DF2": -0.19, "RPBE": -2.17, "ωB97M-V": -0.07}, "agreement": "The slab's 4 methods with dispersion disagree on the sign, and span 0.27 eV. RPBE, without dispersion, has the opposite sign to r²SCAN+rVV10."}], "rate_constants": {"about": "log₁₀ of rates in s⁻¹ over one saddle at one site, by harmonic transition-state theory. Each takes its method's energies, and r²SCAN+rVV10's quantum vibrations of the atoms that the zero-point terms cover, with those under 50 cm⁻¹ raised to that. The spread is that of the methods with dispersion. It isn't the whole error, since tunnelling, other paths, anharmonic motion and the other atoms' entropy are left out. None is given where a barrier is too low for the theory, or from a molecule that the method binds by under 3kT. They haven't been checked against measurements, and aren't rates of growth or etching.", "tables": [{"of": "From the path's start over the saddle. The molecule can desorb instead, so this doesn't rank gases by how readily they react.", "rates": [{"celsius": 100, "log10_per_second": {"r²SCAN+rVV10": -4.5, "HSE06-D3(BJ)": -7.7, "rev-vdW-DF2": -4.7, "RPBE": null, "ωB97M-V": -8.2}, "spread_in_decades": 3.7}, {"celsius": 200, "log10_per_second": {"r²SCAN+rVV10": -0.8, "HSE06-D3(BJ)": -3.3, "rev-vdW-DF2": -0.9, "RPBE": null, "ωB97M-V": -3.7}, "spread_in_decades": 2.9}, {"celsius": 300, "log10_per_second": {"r²SCAN+rVV10": 1.6, "HSE06-D3(BJ)": -0.4, "rev-vdW-DF2": 1.5, "RPBE": null, "ωB97M-V": -0.7}, "spread_in_decades": 2.3}, {"celsius": 400, "log10_per_second": {"r²SCAN+rVV10": 3.3, "HSE06-D3(BJ)": 1.6, "rev-vdW-DF2": 3.2, "RPBE": null, "ωB97M-V": 1.3}, "spread_in_decades": 2.0}]}]}, "states": {"about": "All of these are r²SCAN+rVV10's, unless a key names another method. An atom's number is its place in the cell, and a bonded neighbour is any atom within about 1.3 times the sum of the covalent radii, which at a saddle can be a mere contact. Energies count from the surface before the step, with any arriving gas far away. An imaginary wavenumber is from DFT's curvature along a direction that the optimiser's model gave, so its size is a lower limit. Stiff vibrations are the harmonic ones above 1300 cm⁻¹, of the atoms around the reacting bonds alone. A slab's gap and edges are those of the whole thin slab at its k-points, surface states and underside included, so they aren't the material's own. Those points omit Γ, so they can overstate even the slab's gap, and serve only to compare states. Where a molecule has no bound empty level, its LUMO is a state of its box. The dipole is the whole cell's, and is positive where its positive end is on top.", "in_order": [{"state": "the surface before the step", "is": "a minimum", "lengths_Å": {"O123–H126": 0.96}, "stiff_vibrations_per_cm": [3814], "bonded_neighbours_Å": {"O123": "H126 0.96, Ti106 1.85", "H126": "O123 0.96"}, "bader_charges_e": {"O123": -1.17, "H126": 0.61}, "gap_eV": {"r²SCAN+rVV10": 3.1, "HSE06-D3(BJ)": 4.25}, "band_edges_from_the_vacuum_eV": {"r²SCAN+rVV10": {"highest_filled": -8.0, "lowest_empty": -4.9}, "HSE06-D3(BJ)": {"highest_filled": -8.79, "lowest_empty": -4.54}}, "dipole_e_Å": 0.01}, {"state": "the arriving gas", "is": "a molecule of TiC₁₃H₂₄O₃", "lengths_Å": {"Ti127–C129": 2.41, "Ti127–C130": 2.39, "Ti127–C132": 2.38, "Ti127–C134": 2.36, "Ti127–C136": 2.39}, "stiff_vibrations_per_cm": [1435, 1437, 1471, 1492, 1505], "bonded_neighbours_Å": {"Ti127": "O159 1.81, O154 1.83, O164 1.85, C134 2.36, C132 2.38, C130 2.39, C136 2.39, C129 2.41", "C129": "C136 1.42, C130 1.42, C128 1.49, Ti127 2.41", "C130": "C132 1.42, C129 1.42, C131 1.49, Ti127 2.39", "C132": "C130 1.42, C134 1.42, C133 1.49, Ti127 2.38", "C134": "C136 1.42, C132 1.42, C135 1.49, Ti127 2.36", "C136": "C129 1.42, C134 1.42, C137 1.49, Ti127 2.39"}, "bader_charges_e": {"Ti127": 2.12, "C129": -0.12, "C130": -0.14, "C132": -0.13, "C134": -0.15, "C136": -0.13}, "homo_lumo_gap_eV": {"r²SCAN+rVV10": 3.82, "HSE06-D3(BJ)": 4.84}}, {"state": "the path's start", "is": "a minimum", "energy_eV": -1.39, "lengths_Å": {"H126–C129": 3.46, "Ti127–O123": 3.85, "O123–H126": 1.02, "Ti127–C129": 2.37, "Ti127–C130": 2.4, "Ti127–C132": 2.39, "Ti127–C134": 2.37, "Ti127–C136": 2.36}, "stiff_vibrations_per_cm": [1433, 1439, 1467, 1492, 1498, 2672], "bonded_neighbours_Å": {"O123": "H126 1.02, Ti106 1.80", "H126": "O123 1.02", "Ti127": "O164 1.84, O154 1.84, O159 1.88, C136 2.36, C134 2.37, C129 2.37, C132 2.39, C130 2.40", "C129": "C136 1.42, C130 1.43, C128 1.49, Ti127 2.37", "C130": "C132 1.42, C129 1.43, C131 1.49, Ti127 2.40", "C132": "C134 1.42, C130 1.42, C133 1.49, Ti127 2.39", "C134": "C136 1.42, C132 1.42, C135 1.49, Ti127 2.37", "C136": "C134 1.42, C129 1.42, C137 1.49, Ti127 2.36"}, "bader_charges_e": {"O123": -1.2, "H126": 0.65, "Ti127": 2.11, "C129": -0.15, "C130": -0.13, "C132": -0.15, "C134": -0.12, "C136": -0.15, "sum over the atoms from the gas": 0.11}, "gap_eV": {"r²SCAN+rVV10": 1.46, "HSE06-D3(BJ)": 2.34}, "dipole_e_Å": 0.72}, {"state": "the saddle", "is": "a saddle", "energy_eV": 0.0, "lengths_Å": {"H126–C129": 1.28, "Ti127–O123": 2.49, "O123–H126": 1.37, "Ti127–C129": 2.47, "Ti127–C130": 2.56, "Ti127–C132": 2.56, "Ti127–C134": 2.54, "Ti127–C136": 2.48}, "angles_deg": {"O123–H126–C129": 174, "Ti127–C129–H126": 60, "H126–O123–Ti127": 59, "C129–Ti127–O123": 64, "C130–Ti127–O123": 81, "C132–Ti127–O123": 112, "C134–Ti127–O123": 119, "C136–Ti127–O123": 90}, "imaginary_wavenumber_per_cm": 540, "stiff_vibrations_per_cm": [1314, 1388, 1395, 1442, 1548, 1586], "bonded_neighbours_Å": {"O123": "Ti106 1.78, Ti127 2.49", "H126": "C129 1.28, Ti127 2.13", "Ti127": "O159 1.80, O154 1.83, O164 1.86, O123 2.49, H126 2.13, C129 2.47, C136 2.48, C134 2.54, C130 2.56, C132 2.56", "C129": "H126 1.28, C136 1.47, C130 1.48, C128 1.52, Ti127 2.47", "C130": "C132 1.38, C129 1.48, C131 1.49, Ti127 2.56", "C132": "C130 1.38, C134 1.46, C133 1.49, Ti127 2.56", "C134": "C136 1.38, C132 1.46, C135 1.49, Ti127 2.54", "C136": "C134 1.38, C129 1.47, C137 1.49, Ti127 2.48"}, "bader_charges_e": {"O123": -1.12, "H126": 0.33, "Ti127": 2.17, "C129": -0.24, "C130": -0.12, "C132": -0.11, "C134": -0.1, "C136": -0.12}, "gap_eV": {"r²SCAN+rVV10": 2.2, "HSE06-D3(BJ)": 3.11}, "dipole_e_Å": 1.18}, {"state": "the path's end", "is": "a minimum", "energy_eV": -0.63, "lengths_Å": {"H126–C129": 1.09, "Ti127–O123": 2.01, "O123–H126": 2.38, "Ti127–C129": 3.19, "Ti127–C130": 2.99, "Ti127–C132": 2.71, "Ti127–C134": 2.57, "Ti127–C136": 2.78}, "stiff_vibrations_per_cm": [1356, 1379, 1579, 1619, 3109], "bonded_neighbours_Å": {"O123": "Ti106 1.79, Ti127 2.01", "H126": "C129 1.09", "Ti127": "O159 1.80, O154 1.85, O164 1.87, O123 2.01, C134 2.57", "C129": "H126 1.09, C136 1.50, C130 1.50, C128 1.55", "C130": "C132 1.37, C131 1.48, C129 1.50", "C132": "C130 1.37, C134 1.49, C133 1.49", "C134": "C136 1.37, C132 1.49, C135 1.49, Ti127 2.57", "C136": "C134 1.37, C137 1.48, C129 1.50"}, "bader_charges_e": {"O123": -1.17, "H126": 0.07, "Ti127": 2.23, "C129": 0.03, "C130": -0.07, "C132": -0.11, "C134": -0.14, "C136": -0.09}, "gap_eV": {"r²SCAN+rVV10": 2.01, "HSE06-D3(BJ)": 2.86}, "dipole_e_Å": 1.09}, {"state": "the surface after the step", "is": "a minimum", "lengths_Å": {"Ti127–O123": 1.87}, "bonded_neighbours_Å": {"O123": "Ti106 1.81, Ti127 1.87", "Ti127": "O159 1.77, O154 1.77, O164 1.84, O123 1.87"}, "bader_charges_e": {"O123": -1.17, "Ti127": 2.27}, "gap_eV": {"r²SCAN+rVV10": 2.62, "HSE06-D3(BJ)": 3.77}, "band_edges_from_the_vacuum_eV": {"r²SCAN+rVV10": {"highest_filled": -6.82, "lowest_empty": -4.19}, "HSE06-D3(BJ)": {"highest_filled": -7.62, "lowest_empty": -3.85}}, "dipole_e_Å": 0.51}, {"state": "the leaving gas", "is": "a molecule of C₁₀H₁₆", "lengths_Å": {"H126–C129": 1.1}, "stiff_vibrations_per_cm": [1358, 1365, 1632, 1684, 2964], "bonded_neighbours_Å": {"H126": "C129 1.10", "C129": "H126 1.10, C130 1.51, C136 1.51, C128 1.53", "C130": "C132 1.35, C131 1.49, C129 1.51", "C132": "C130 1.35, C134 1.48, C133 1.49", "C134": "C136 1.35, C132 1.48, C135 1.49", "C136": "C134 1.35, C137 1.49, C129 1.51"}, "bader_charges_e": {"H126": 0.0, "C129": 0.05, "C130": -0.04, "C132": -0.04, "C134": -0.04, "C136": -0.04}, "homo_lumo_gap_eV": {"r²SCAN+rVV10": 3.8, "HSE06-D3(BJ)": 4.45}}]}, "structures": {"about": "Positions in Å of the reacting groups and the atoms that hold them, with the vacuum along +z. The slab is periodic in its plane, so two bonded atoms may be printed a cell apart. The minima and saddles are r²SCAN+rVV10's.", "the path's start": "Ti106 11.33 1.43 15.52; O123 11.37 2.54 16.93; H126 12.01 2.54 17.72; Ti127 12.86 4.11 20.12; C128 9.56 3.46 19.47; C129 10.52 3.96 20.49; C130 10.87 5.33 20.69; C131 10.32 6.46 19.88; C132 11.75 5.40 21.80; C133 12.37 6.62 22.40; C134 11.93 4.08 22.30; C135 12.75 3.72 23.49; C136 11.17 3.19 21.50; C137 11.04 1.72 21.69; H138 8.55 3.39 19.90; H139 9.82 2.47 19.10; H140 9.49 4.13 18.61; H141 10.46 6.31 18.81; H142 10.76 7.42 20.15; H143 9.24 6.54 20.05; H144 13.46 6.59 22.35; H145 12.11 6.70 23.46; H146 12.03 7.53 21.91; H147 13.65 4.33 23.55; H148 12.17 3.87 24.41; H149 13.06 2.68 23.46; H150 10.30 1.50 22.47; H151 11.98 1.26 22.01; H152 10.71 1.22 20.78; C153 15.61 3.64 20.43; O154 14.36 3.69 21.10; H155 16.34 3.18 21.09; H156 15.95 4.65 20.17; H157 15.55 3.05 19.51; C158 13.31 1.29 19.18; O159 12.89 2.63 18.96; H160 13.75 1.19 20.17; H161 14.05 1.01 18.43; H162 12.45 0.61 19.09; C163 13.44 6.92 18.97; O164 13.45 5.51 19.10; H165 13.15 7.39 19.91; H166 12.74 7.22 18.18; H167 14.44 7.26 18.69", "the saddle": "Ti106 11.36 1.42 15.62; O123 11.45 2.37 17.12; H126 10.89 1.91 18.28; Ti127 12.71 2.40 19.27; C128 9.09 1.09 18.78; C129 10.38 1.61 19.40; C130 10.36 2.86 20.18; C131 9.58 4.05 19.76; C132 11.16 2.69 21.29; C133 11.49 3.68 22.36; C134 11.66 1.31 21.31; C135 12.50 0.76 22.40; C136 11.19 0.66 20.18; C137 11.36 -0.76 19.79; H138 8.42 0.71 19.56; H139 9.29 0.28 18.08; H140 8.57 1.88 18.24; H141 9.77 4.33 18.72; H142 9.78 4.92 20.39; H143 8.51 3.84 19.82; H144 12.57 3.76 22.49; H145 11.07 3.36 23.31; H146 11.09 4.66 22.13; H147 13.37 1.39 22.57; H148 11.92 0.72 23.33; H149 12.84 -0.25 22.17; H150 10.43 -1.32 19.96; H151 12.15 -1.25 20.35; H152 11.58 -0.84 18.72; C153 15.26 3.09 20.34; O154 13.95 2.63 20.60; H155 15.86 2.97 21.24; H156 15.25 4.15 20.05; H157 15.72 2.53 19.52; C158 14.50 0.11 18.97; O159 13.63 1.08 18.45; H160 14.54 0.17 20.07; H161 15.50 0.27 18.56; H162 14.17 -0.89 18.67; C163 12.88 5.34 19.35; O164 13.02 4.12 18.65; H165 13.08 5.19 20.42; H166 11.88 5.74 19.21; H167 13.60 6.07 18.97", "the path's end": "Ti106 11.35 1.46 15.62; O123 11.38 2.42 17.13; H126 9.19 2.57 18.04; Ti127 12.40 2.26 18.86; C128 7.76 2.23 19.61; C129 9.21 2.38 19.11; C130 9.87 3.46 19.92; C131 9.50 4.89 19.77; C132 10.67 2.88 20.86; C133 11.27 3.51 22.07; C134 10.72 1.41 20.61; C135 11.30 0.43 21.56; C136 9.95 1.13 19.51; C137 9.62 -0.21 18.95; H138 7.75 2.05 20.69; H139 7.27 1.40 19.10; H140 7.19 3.13 19.39; H141 9.72 5.24 18.76; H142 10.01 5.53 20.49; H143 8.42 5.02 19.90; H144 12.32 3.23 22.19; H145 10.73 3.17 22.96; H146 11.20 4.59 22.03; H147 12.26 0.77 21.95; H148 10.62 0.30 22.41; H149 11.43 -0.55 21.10; H150 8.70 -0.60 19.39; H151 10.41 -0.93 19.15; H152 9.47 -0.16 17.87; C153 14.79 2.31 20.54; O154 13.40 2.16 20.41; H155 15.07 2.20 21.59; H156 15.11 3.29 20.18; H157 15.32 1.56 19.95; C158 13.76 -0.34 18.77; O159 13.23 0.82 18.18; H160 13.61 -0.33 19.85; H161 14.82 -0.42 18.55; H162 13.26 -1.22 18.35; C163 13.16 5.03 19.38; O164 13.18 3.92 18.49; H165 13.19 4.69 20.42; H166 12.26 5.63 19.21; H167 14.04 5.66 19.19"}, "notes_on_the_results": {"doubts": ["One of the potential's lowest adsorbed complexes reacted as DFT relaxed it, by this step or another, so there may be a way with no barrier, or a deeper well before the saddle."]}, "run_times": ["search for the step's paths with the learned potential PET-MAD and D3(BJ) (167 atoms): 14,259 s on 16 vCPUs (AMD EPYC).", "first guesses at the step's saddles with the learned potential PET-MAD and D3(BJ) (167 atoms): 670 s on 16 vCPUs (Intel Xeon).", "searches for saddles and their ends with a learned potential, and not DFT, 3 runs (167 atoms): 61 to 520 s each on one shared H100.", "turning groups about their bonds, with no energies: 4 s on 4 vCPUs (AMD EPYC).", "relaxations with a learned potential, and not DFT, 2 runs (141 to 167 atoms): 30 to 71 s each on one shared H100.", "checks of the proposed structures with the learned potential PET-MAD and D3(BJ), 2 runs (167 atoms): 119 to 474 s each on 8 vCPUs (Intel Xeon).", "r²SCAN+rVV10 relaxation in our DFT code, with the learned potential PET-MAD choosing the steps, 11 runs (126 to 167 atoms): 84 to 1,029 s each on 16 vCPUs (AMD EPYC, Intel Xeon).", "r²SCAN+rVV10 single point in our DFT code, with a search for lower electronic states, 14 runs (126 to 167 atoms): 269 to 1,306 s each on 16 vCPUs (AMD EPYC, AMD EPYC 9755, Intel Xeon, Intel Xeon 6975P-C, Intel Xeon Platinum 8259CL).", "r²SCAN+rVV10 relaxation of a molecule in our DFT code, with the learned potential PET-MAD choosing the steps (41 atoms): 80 s on 16 vCPUs (AMD EPYC).", "r²SCAN+rVV10 single point of a molecule in our DFT code, with a search for lower electronic states (41 atoms): 63 s on 16 vCPUs (AMD EPYC).", "r²SCAN+rVV10 search for saddles and their ends in our DFT code, with the learned potential PET-MAD choosing the steps (167 atoms): 17,388 s on 16 vCPUs (Intel Xeon).", "search for the lowest product with the learned potential PET-MAD and D3(BJ) (167 atoms): 959 s on 16 vCPUs (AMD EPYC).", "r²SCAN+rVV10 relaxation of a molecule in our DFT code, with the learned potential PET-MAD choosing the steps, 2 runs (26 atoms): 73 to 92 s each on 8 vCPUs (Intel Xeon).", "r²SCAN+rVV10 single point of a molecule in our DFT code, with a search for lower electronic states, 2 runs (26 atoms): 85 to 122 s each on 8 vCPUs (AMD EPYC 9755).", "rev-vdW-DF2 single point in our DFT code, with a search for lower electronic states, 2 runs (126 to 141 atoms): 136 to 191 s each on 16 vCPUs (AMD EPYC, Intel Xeon).", "RPBE single point in our DFT code, with a search for lower electronic states, 2 runs (126 to 141 atoms): 183 to 399 s each on 16 vCPUs (AMD EPYC, Intel Xeon).", "HSE06-D3(BJ) single point in our DFT code, with a search for lower electronic states (141 atoms): 41 s on one H100.", "ωB97M-V single point in our DFT code, with a search for lower electronic states, 2 runs (126 to 141 atoms): 102 to 123 s each on one H100.", "rev-vdW-DF2 single point of a molecule in our DFT code, with a search for lower electronic states (41 atoms): 60 s on 16 vCPUs (Intel Xeon).", "RPBE single point of a molecule in our DFT code, with a search for lower electronic states (41 atoms): 16 s on 16 vCPUs (AMD EPYC).", "HSE06-D3(BJ) single point of a molecule in our DFT code, with a search for lower electronic states, 2 runs (26 to 41 atoms): 13 to 23 s each on one H100.", "ωB97M-V single point of a molecule in our DFT code, with a search for lower electronic states, 2 runs (26 to 41 atoms): 16 to 37 s each on one H100.", "rev-vdW-DF2 single point of a molecule in our DFT code, with a search for lower electronic states (26 atoms): 24 s on 8 vCPUs (AMD EPYC).", "RPBE single point of a molecule in our DFT code, with a search for lower electronic states (26 atoms): 12 s on 8 vCPUs (AMD EPYC).", "HSE06-D3(BJ) single point in our DFT code, with a search for lower electronic states (126 atoms): 34 s on one H200.", "rev-vdW-DF2 single points on 4 structures in our DFT code, with a search for lower electronic states (167 atoms): 1,248 s on 16 vCPUs (Intel Xeon).", "RPBE single points on 4 structures in our DFT code, with a search for lower electronic states (167 atoms): 1,199 s on 16 vCPUs (Intel Xeon).", "HSE06-D3(BJ) single points on 4 structures in our DFT code, with a search for lower electronic states (167 atoms): 165 s on one H100.", "ωB97M-V single points on 4 structures in our DFT code, with a search for lower electronic states (167 atoms): 530 s on one H100.", "r²SCAN+rVV10 force constants by finite differences in our DFT code, 6 runs (41 to 167 atoms): 520 to 6,030 s each on 16 vCPUs (AMD EPYC, AMD EPYC 9755, Intel Xeon).", "r²SCAN+rVV10 force constants by finite differences in our DFT code (26 atoms): 786 s on 8 vCPUs (AMD EPYC 9755)."]}